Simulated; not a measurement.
{"formula": "TlLaSiSe4", "space_group": "P2_1/m", "property": "Bader charges", "method": {"name": "r²SCAN+rVV10, with Bader's analysis of the density", "program": "our DFT code", "known_error": "In our tests on over 100 crystals, our DFT code's and VASP's mean charges of an element differed by 0.01 e in the median, and by about 0.3 e at most, in perchlorates, where our DFT code's match a calculation with all the electrons."}, "notes": ["A Bader charge is not an oxidation state: in a salt it's usually smaller, and in an alloy it also counts how the atoms share the space.", "Our own script averages the atoms' charges, and gives any maximum of the density on a bond between two like atoms of a non-metal or metalloid to those atoms.", "The values leave out spin–orbit coupling.", "The remaining notes are on the crystal's structure and ground state.", "The gap in r²SCAN+rVV10 is typically 20 to 30% too narrow, by our tests."], "values": {"mean_charges_e": {"Tl": 0.64, "La": 1.87, "Si": 2.24, "Se": -1.19}, "mean_basin_volumes_Å3": {"Tl": 30.8, "La": 22.1, "Si": 7.8, "Se": 34.2}}, "structure": {"cell": {"a": 6.809, "b": 6.867, "c": 8.868, "beta": 107.93}, "sites": [["Tl", "2e", 0.2383, 0.25, 0.4327], ["La", "2e", 0.2638, 0.25, 0.9448], ["Si", "2e", 0.7103, 0.25, 0.8075], ["Se", "2e", 0.8953, 0.25, 0.0705], ["Se", "2e", 0.9048, 0.25, 0.6442], ["Se", "4f", 0.4912, 0.5075, 0.7644]], "relaxed_in": "r²SCAN+rVV10", "starting_structure": "a calculated one from the Alexandria database"}, "ground_state": {"method": "r²SCAN+rVV10", "program": "our DFT code", "energy_above_hull_meV_per_atom": 0, "magnetic_order": "none"}, "run_times": {"this_property": ["Our DFT code, r²SCAN+rVV10 single point with Bader charges (14 atoms, 96 k-points): 26 s on 16 vCPUs (Intel Xeon)."]}}